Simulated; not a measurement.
{"formula": "K3Ac2BiS6", "space_group": "C2/m", "property": "effective masses", "method": {"name": "r²SCAN+rVV10 without spin–orbit coupling or phonons, as the bare bands' conductivity masses, averaged over each edge's carriers at 300 K", "program": "The DFT code and BoltzTraP2 26.3.1"}, "notes": ["A carrier's mass is the harmonic mean over directions.", "The distance to the next band is the least at one k-point, among the states within 0.1 eV of the edge.", "Spin–orbit coupling on its heavy atoms can change the masses markedly.", "Values are capped at 50 mₑ. A heavier mass is only rough, and the interpolation's noise can make it far too light.", "Coordinates of k are in the reciprocal axes of the conventional cell.", "The remaining notes are on the crystal's structure and ground state.", "Without spin–orbit coupling, the gap in r²SCAN+rVV10 of a compound of Pb, Bi or Po can be far wider than the real one, as it is in PbTe and Bi₂Te₃.", "With spin–orbit coupling a gap in r²SCAN+rVV10 is usually too narrow, so it needn't be nearer the real one than the gap without."], "caution": "Some of these results are doubtful; see the notes after them.", "values": {"electron_mass_mₑ": 0.81, "electron_masses_by_direction_mₑ": {"normal to the ab plane": 0.62, "along a": 0.94, "along b": 0.97}, "electron_density_of_states_mass_mₑ": 1.9, "effective_density_of_conduction_states_at_300_K_per_cm3": 6.4e+19, "conduction_bottom_at": "zone-boundary point k = (0.5, 0.5, −0.5)", "distance_to_the_next_conduction_band_eV": 0.17, "hole_mass_mₑ": 4.2, "hole_masses_by_direction_mₑ": {"along a": 2.7, "along b": 2.9, "normal to the ab plane": "over 50"}, "hole_density_of_states_mass_mₑ": 11, "effective_density_of_valence_states_at_300_K_per_cm3": 9.6e+20, "valence_top_at": "near k = (0.27, 0, 0.17)", "distance_to_the_next_valence_band_eV": 0.17}, "structure": {"cell": {"a": 7.462, "b": 12.924, "c": 7.721, "beta": 108.79}, "sites": [["K", "2a", 0, 0, 0], ["K", "4g", 0, 0.3349, 0], ["Bi", "2d", 0, 0.5, 0.5], ["Ac", "4h", 0, 0.1668, 0.5], ["S", "4i", 0.2503, 0, 0.716], ["S", "8j", 0.2333, 0.3391, 0.7174]], "relaxed_in": "r²SCAN+rVV10", "starting_structure": "a calculated one from the Alexandria database"}, "ground_state": {"method": "r²SCAN+rVV10", "program": "dft", "energy_above_hull_meV_per_atom": 3, "magnetic_order": "none"}, "notes_on_the_results": {"notes": ["Holes, whose edge lies at a point near k = (0.27, 0, 0.17): 2.74 mₑ along a, 2.93 along b and 61 normal to the ab plane, with a harmonic mean of 4.15. Their density-of-states mass, with all bands and valleys, is 11.3 mₑ. At the edge's own wavevector, the next band lies 0.38 eV lower. Among the states within 0.1 eV of the edge, that vertical distance falls to about 0.17 eV."], "on_the_method": {"known_error": "We have no test on bands as narrow as its holes', whose masses depend strongly on the functional, and whose real carriers often hop as small polarons."}}, "run_times": {"this_property": ["r²SCAN+rVV10 single point with band energies, 6 runs (12 atoms, 3×3×3 k-mesh): from 13 s (bands at 50 k-points) to 38 s (bands at 320 k-points) on 16 vCPUs, summing to 2.6 min.", "r²SCAN+rVV10 single point with band energies (12 atoms, 3×3×3 k-mesh, bands at 1 k-point): 28 s on 4 vCPUs (AMD EPYC).", "BoltzTraP2, band interpolation and Boltzmann transport (12 atoms, 9 bands, 608 irreducible k-points): 33 s on 4 vCPUs (AMD EPYC).", "Together these used 46 vCPU-minutes."]}}